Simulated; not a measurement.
{"formula": "CaRuBO5", "space_group": "C2/c", "property": "band gap", "method": {"name": "HSE06, without phonons or spin–orbit coupling", "program": "dft", "known_error": "In our one test on a magnet of a 4d or 5d metal HSE06's gap was about 2 eV wider than the measured one, and in 44 magnetic insulators of 3d metals it missed by 0.7 eV on average."}, "notes": ["Whether the gap is direct is judged in the zone of the magnetic cell, which is twice as large as the crystal's primitive cell and folds its bands.", "The remaining notes are on the crystal's structure and ground state.", "r²SCAN can choose the wrong magnetic order, or give one to a crystal that really has none."], "caution": "The crystal's structure or ground state is in some doubt; see the notes after the results.", "structure": {"cell": {"a": 6.307, "b": 8.358, "c": 6.933, "beta": 114.68}, "sites": [["Ca", "4e", 0, 0.3449, 0.25], ["Ru", "4a", 0, 0, 0], ["B", "4e", 0, 0.6895, 0.25], ["O", "4e", 0, 0.0773, 0.25], ["O", "8f", 0.1032, 0.2138, 0.6318], ["O", "8f", 0.1762, 0.4212, 0.9083]], "relaxed_in": "r²SCAN", "starting_structure": "a calculated one from the Alexandria database"}, "values": {"band_gap_eV": 1.94, "gap_type": "indirect", "least_direct_gap_eV": 2.18}, "ground_state": {"method": "r²SCAN", "program": "dft", "energy_above_hull_meV_per_atom": 70, "band_gap_eV": 0.79, "magnetic_order": "antiferromagnetic"}, "notes_on_the_results": {"notes": ["The remaining notes are on the crystal's structure and ground state.", "The ground state leaves out spin–orbit coupling, which is strong on Ru, and can change or remove the moments, and with them the order and any gap."]}, "run_times": {"this_property": ["HSE06 single point with band energies, 2 runs (32 atoms, 24 k-points, spin-polarised): 38 s (bands at 1 k-point) and 49 s (bands at 7 k-points) on 16 vCPUs (AMD EPYC)."]}}